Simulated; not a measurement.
{"formula": "Pt3Tl2", "space_group": "P6_3/mmc", "property": "plasma frequency and Fermi velocity", "method": {"name": "r²SCAN", "program": "The DFT code and BoltzTraP2 26.3.1", "known_error": "In our tests on 28 metals, its plasma frequencies missed the measured ones by 13% in the median and were mostly too high, most of all in the magnets Fe and FeSn, at 1.7 and 2.6 times the measured."}, "notes": ["BoltzTraP2 interpolated the bands from 57 irreducible k-points. The sums over the Fermi surface are at 300 K, without spin–orbit coupling. The plasma frequency is Drude's, unscreened. All electrons are taken to have one mean free path λ, which isn't calculated. Correlations that make electrons heavier are left out."], "values": {"plasma_frequency_eV": 1.89, "rms_fermi_velocity_1e5_m_per_s": 5.59, "resistivity_times_mean_free_path_1e-16_ohm_m2": 82.3, "lowest_plasma_frequency_eV": 1.87, "highest_plasma_frequency_eV": 1.93, "resistivity_times_mean_free_path_along_best_axis_1e-16_ohm_m2": 76.8, "resistivity_times_mean_free_path_along_worst_axis_1e-16_ohm_m2": 96.0}, "structure": {"cell": {"a": 5.688, "c": 14.02}, "sites": [["Pt", "12k", 0.166, 0.332, 0.0866], ["Tl", "2b", 0, 0, 0.25], ["Tl", "2c", "1/3", "2/3", 0.25], ["Tl", "4f", "1/3", "2/3", 0.592]], "relaxed_in": "r²SCAN", "starting_structure": "a measured one from the Crystallography Open Database"}, "ground_state": {"method": "r²SCAN", "program": "dft", "energy_above_hull_meV_per_atom": 0, "magnetic_order": "none"}, "notes_on_the_results": {"notes": ["The plasma frequency is 1.87 eV in the ab plane and 1.93 along c, with a root mean square of 1.89. On their own k-mesh, these sums have 0.086 states per eV and atom at the Fermi level.", "The resistivity times λ is 76.8 × 10⁻¹⁶ Ω m² in the ab plane and 96.0 along c, with a harmonic mean of 82.3."]}, "run_times": {"this_property": ["r²SCAN single point with band energies, 3 runs (20 atoms, 147 k-points): from 9 s (bands at 30 k-points) to 86 s (bands at 320 k-points) on 16 vCPUs (AMD EPYC), summing to 1.9 min.", "BoltzTraP2, band interpolation and Boltzmann transport, 2 runs (20 atoms): 5 s (13 bands, 30 irreducible k-points) and 6 s (11 bands, 57 irreducible k-points) on 4 vCPUs (AMD EPYC).", "Together these used 31 vCPU-minutes."]}}